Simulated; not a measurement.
{"formula": "Ba3TeO4Cl2", "space_group": "Amm2", "property": "refractive index and optical absorption", "method": {"name": "r²SCAN by independent particles, moved to HSE06's gap, without excitons, local fields, phonons or spin–orbit coupling", "program": "dft", "known_error": "In our tests on 54 crystals with direct gaps over 1.2 eV, it missed the refractive index measured below the gap by 3% on average, while Abbe numbers were about a quarter too high, and absorption near the edge was often only half the measured."}, "notes": ["If p, d or f levels of Te form a band edge, spin–orbit coupling mixes them, which can brighten a weak or forbidden transition, though not one that parity forbids, and can shrink the spread between polarisations.", "Coordinates of k are in the reciprocal axes of the conventional cell.", "The remaining notes are on the crystal's structure and ground state.", "The gap in r²SCAN is typically 20 to 30% too narrow, by our tests."], "caution": "Some of these results are doubtful; see the notes after them.", "values": {"refractive_index_at_long_wavelengths": 1.83, "electronic_permittivity": 3.35, "refractive_index_at_589_nm": 1.86, "refractive_index_at_589_nm_by_polarisation": {"along a": 1.9, "along b": 1.89, "along c": 1.8}, "birefringence_at_long_wavelengths": 0.091, "birefringence_at_589_nm": 0.098, "abbe_number": 37, "onset_of_direct_absorption_at_1_per_μm_eV": 5.17, "onset_above_band_gap_eV": 0.46, "onset_of_direct_absorption_at_10_per_μm_eV": 5.36, "direct_absorption_at_589_nm_per_μm": 0, "efficiency_of_an_ideal_solar_cell_0.5_μm_thick_by_direct_absorption_percent": 0.0}, "structure": {"cell": {"a": 5.845, "b": 5.847, "c": 13.54}, "sites": [["Ba", "2a", 0, 0, 0], ["Ba", "2a", 0, 0, 0.2926], ["Ba", "2b", 0.5, 0, 0.5083], ["Te", "2b", 0.5, 0, 0.8358], ["Cl", "2a", 0, 0, 0.6208], ["Cl", "2b", 0.5, 0, 0.1335], ["O", "8f", 0.2764, 0.2244, 0.8888]], "relaxed_in": "r²SCAN", "starting_structure": "a calculated one, made by putting other elements into a structure from the Materials Project or the Crystallography Open Database and relaxing it with the learned potential PET-OMat"}, "ground_state": {"method": "r²SCAN", "program": "dft", "energy_above_hull_meV_per_atom": 35, "magnetic_order": "none"}, "notes_on_the_results": {"notes": ["Every transition is moved up by 0.99 eV, which makes the least direct gap 5.00 eV, as in HSE06. The band gap in HSE06 is 4.71 eV, and without phonons nothing is absorbed between the two.", "The transition across r²SCAN's least direct gap, at the zone-boundary point k = (0, 0, 1), is forbidden or nearly so: its Kane energy 2|p|²/m is under 0.01 eV. The first transition at that point whose mean Kane energy is 1 eV or more lies 1.56 eV higher.", "Some polarisation reaches 1 per μm at 5.15 eV, and at 5.29 eV all of them do, a spread of 0.14 eV. By axis, it is first reached at 5.29 eV along a, 5.19 eV along b and 5.15 eV along c.", "Up to 12 eV, the mean ε₂, smoothed by 0.1 eV, has 7 peaks, of which the lowest in energy and the most prominent are 1.8 at 5.8 eV, 3.2 at 7.3 eV, 4.9 at 8.0 eV and 4.9 at 10.0 eV.", "Spin–orbit coupling, which is left out, narrows the least direct gap by 0.06 eV, and may move the onsets by as much.", "The onsets share the error of HSE06's gap. In our tests on crystals other than halides to which it gave 4 to 6 eV, HSE06 missed 14 measured band gaps by 0.4 eV on average, nearly always too narrow, and 28 edges of absorption by as much, either way."]}, "run_times": {"this_property": ["HSE06 single point with band energies (10 atoms, 36 k-points, bands at 6 k-points): 14 s on 16 vCPUs (Intel Xeon).", "r²SCAN single point with independent-particle optics (10 atoms, 64 k-points, 32-point k-mesh for the optics, 101 bands, k·p interpolation between the k-points): 29 s on 4 vCPUs (AMD EPYC).", "r²SCAN single point with independent-particle optics (10 atoms, 64 k-points, 1 k-point for the optics, 38 empty bands): 12 s on 4 vCPUs (AMD EPYC).", "Together these used 6.5 vCPU-minutes."]}}